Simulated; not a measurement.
{"formula": "Cu2SiS3", "space_group": "Imm2", "property": "elastic stiffness", "method": {"name": "r²SCAN, from the stresses under strains of about 1% with the atoms relaxed, at 0 K", "program": "dft", "known_error": "In our tests of r²SCAN on semiconductors and insulators without moments, the bulk modulus was typically 6% from the measured one (167 crystals), and the shear modulus 4%, mostly too high (57)."}, "notes": ["The constants are the independent ones, in Voigt's notation, with x along a and y in the plane of a and b.", "The first three moduli are a polycrystal's, as Hill's means of Reuss's and Voigt's bounds, and they give the sound speeds and the Debye temperature. The hydrostatic bulk modulus is a single crystal's, in the limit of zero pressure. The minimum conductivity is Cahill's estimate of what vibrations alone would carry in the same solid fully disordered, at high temperature, and isn't the crystal's.", "An elastically stable crystal can still have unstable vibrations.", "The remaining notes are on the crystal's structure and ground state.", "r²SCAN puts Cu's and Ag's filled d levels too high, so such a compound's gap is typically 0.6 to 1.1 eV too narrow, and can close."], "structure": {"cell": {"a": 3.634, "b": 10.918, "c": 5.274}, "sites": [["Cu", "4d", 0, 0.3368, 0], ["Si", "2a", 0, 0, 0.032], ["S", "2b", 0, 0.5, 0.2756], ["S", "4d", 0, 0.1629, 0.242]], "relaxed_in": "r²SCAN", "starting_structure": "a calculated one from the Open Quantum Materials Database"}, "values": {"bulk_modulus_GPa": 88.8, "shear_modulus_GPa": 38.3, "young_modulus_GPa": 101, "poisson_ratio": 0.31, "elastically_stable": true, "elastic_constants_GPa": {"C11": 138, "C12": 45.1, "C13": 76.3, "C22": 157, "C23": 70.0, "C33": 122, "C44": 54.2, "C55": 51.9, "C66": 24.6}, "density_g_per_cm3": 3.99, "hydrostatic_bulk_modulus_GPa": 88.8, "bulk_modulus_bounds_GPa": [88.8, 88.8], "shear_modulus_bounds_GPa": [35.5, 41.2], "universal_anisotropy_index": 0.8, "bulk_over_shear_modulus": 2.32, "young_moduli_along_x_y_z_GPa": [90.0, 117, 65.3], "linear_compressibilities_along_x_y_z_per_TPa": [4.1, 3.59, 3.58], "longitudinal_sound_speed_km_per_s": 5.92, "transverse_sound_speed_km_per_s": 3.1, "mean_sound_speed_km_per_s": 3.47, "debye_temperature_K": 398, "minimum_lattice_thermal_conductivity_W_per_m_K": 1.0}, "measured": ["Measured on Cu2SiS3 (hexagonal (wurtzite), P63mc): density 3.81 g/cm³ (experimental, not X-ray).", "Measured on Cu2SiS3 (tetragonal): density 3.63 g/cm³ (300 K, low-temperature allotrope).", "Measured on Cu2SiS3 (hexagonal, P63mc): density 3.89 g/cm³ (high-temperature modification, from X-ray cell)."], "ground_state": {"method": "r²SCAN", "program": "dft", "energy_above_hull_meV_per_atom": 17, "magnetic_order": "none"}, "notes_on_the_results": {"notes": ["The remaining notes are on the crystal's structure and ground state.", "Another structure of this formula, one from the Materials Project in space group Cc, lies 11 meV per atom below the crystal."]}, "run_times": {"this_property": ["r²SCAN relaxation in a fixed cell for the elastic constants, 6 runs (6 atoms, 19×19×19 k-mesh): from 3.4 min (3 steps) to 9.7 min (7 steps) on 16 vCPUs (AMD EPYC), summing to 34 min."]}}